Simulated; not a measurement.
{"formula": "Sr6N2Te3", "space_group": "I4/mmm", "property": "band gap", "method": {"name": "HSE06, without phonons or spin–orbit coupling, but for the values that name the coupling", "program": "dft", "known_error": "In our tests on 150 semiconductors to which it gave 1 to 4 eV, HSE06 missed the measured gap by 0.3 eV on average, and was up to about 1 eV too narrow in ionic ones."}, "notes": ["The change that spin–orbit coupling makes to the gap is from HSE06 made self-consistent with it.", "Coordinates of k are in the reciprocal axes of the conventional cell."], "caution": "The crystal's structure or ground state is in some doubt; see the notes after the results.", "structure": {"cell": {"a": 5.017, "c": 26.652}, "sites": [["Sr", "4e", 0, 0, 0.3079], ["Sr", "8g", 0, 0.5, 0.0852], ["N", "4e", 0, 0, 0.3957], ["Te", "2a", 0, 0, 0], ["Te", "4e", 0, 0, 0.179]], "relaxed_in": "r²SCAN+rVV10", "starting_structure": "a calculated one from the Alexandria database"}, "values": {"band_gap_eV": 1.63, "gap_type": "direct", "valence_top_at": "Γ", "conduction_bottom_at": "Γ", "least_direct_gap_eV": 1.63, "band_gap_with_spin_orbit_eV": 1.59, "least_direct_gap_with_spin_orbit_eV": 1.59}, "ground_state": {"method": "r²SCAN+rVV10", "program": "dft", "energy_above_hull_meV_per_atom": 70, "band_gap_eV": 1.06, "band_gap_with_spin_orbit_eV": 1.04, "magnetic_order": "none"}, "notes_on_the_results": {"notes": ["The valence bands are as high at the zone-boundary point k = (0, 0, 1), to within 0.01 eV.", "The remaining notes are on the crystal's structure and ground state.", "The crystal lies 70 meV per atom above another structure of this formula, one built by analogy with a form of Ca₆N₂Te₃, in space group R-3c."]}, "run_times": {"this_property": ["HSE06 single point with band energies, 2 runs (11 atoms): 21 s (25 k-points, bands at 1 k-point) and 35 s (49 k-points, bands at 3 k-points) on 16 vCPUs (AMD EPYC).", "HSE06+SOC single point with band energies (11 atoms, 25 k-points, bands at 1 k-point): 77 s on 32 vCPUs (AMD EPYC).", "Together these used 56 vCPU-minutes."]}}